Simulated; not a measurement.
{"material": "amorphous SiO₂/largely crystalline HfO₂ with an oxide layer of 75% Ba and 25% Ga", "family": "dipole layers between amorphous silica and largely crystalline hafnia", "design": {"dopant": "Ba", "codopant": "Ga", "share": 25}, "added_cations_1e14_per_cm2": {"Ba": 5.44, "Ga": 1.81}, "method": "Learned potentials made this structure. NEP89 quenched the two films, and PET-MAD relaxed them, and then, with every mass set to 25 u, melted the middle of the stack at 5000 K, held it at 3200 K for 4.5 ps, cooled it to 1400 K in 9 ps and then to 100 K, and relaxed it. r²SCAN at 500 eV (PAW, Γ point, dipole correction) then relaxed it for up to 12 steps, towards 0.12 eV/Å. Atoms tagged 0 stayed where the potentials put them, and those tagged 2 moved as one body. The undoped stacks' and crystalline oxides' values were calculated beforehand in the DFT code, with the same PAW files. A threshold shift is the vacuum step of a blank, which is the same stack with a layer of HfO₂, less this stack's.", "check_against_measurements": "This method missed its check: for six elements, differences between mean shifts were 0.32 V off, where 0.25 was allowed and predicting no change gives 0.44. That supports a large change's direction, and not its size. The other quantities are unchecked. No measured shift was compared for Ba. No measured shift was compared for Ga.", "limits": "There is no silicon channel, gate metal or fixed charge, and the layer was put at the interface by hand. The potentials have no explicit long-range electrostatics. PET-MAD's energies favour large dipoles more than r²SCAN's do, so it probably exaggerates differences between layers. The slab's free faces can set its gap. The melt's height is fixed by an assumed volume for each oxide, which the added thickness mostly repeats.", "note": "This is one small glass. Its step scatters from glass to glass by 0.6 to 1.2 V, depending on the layer, so only the mean of many is a prediction. A state's shares are as the DFT code divides it among the atoms, and another division would give other shares.", "zero_of_the_shifts": "The blank only adds HfO₂ to HfO₂, which should shift nothing, yet its vacuum step lies 0.26 ± 0.05 V from that of the stack with no layer, for an unknown cause. So the zero of these shifts is unsure by about that much, and those from the blank were mostly more negative than the measured ones.", "threshold_shift_of_all_cells_V": {"mean": -0.986, "standard_error": 0.088, "cells": 128, "mean_from_the_stack_with_no_layer": -0.721}, "r2SCAN": {"vacuum_step_hafnia_less_silica_eV": -0.943, "slab_gap_eV": 4.107, "highest_filled_state_shares": {"Si": 0.01, "O": 0.94, "Hf": 0.01, "Ba": 0.02, "Ga": 0.03}, "lowest_empty_state_shares": {"Si": 0.04, "O": 0.56, "Hf": 0.27, "Ba": 0.11, "Ga": 0.03}, "threshold_shift_V": -0.673, "largest_force_left_eV_per_angstrom": 0.076, "dopants": {"Ba": {"effective_coordination_number": 6.4, "oxygen_bond_angstrom": 2.749, "share_of_its_oxygens_on_Si": 0.39, "share_of_its_oxygens_on_Hf": 0.61}, "Ga": {"effective_coordination_number": 3.81, "oxygen_bond_angstrom": 1.838, "share_of_its_oxygens_on_Si": 0.38, "share_of_its_oxygens_on_Hf": 0.5}}, "Si_O_Si_bridges": 44, "oxygens_on_one_Si": 8, "O_O_bonds": 0}, "structure_from_the_learned_potentials": {"cell_angstrom": [10.5, 10.5, 29.0], "elements": "Si O Si O O O O O O Si O O O O Si Si O Si O Si O O O O Si O Si Si O O Si O O Si Si Si O O O Si O Si O O O Si Si Si Si O O O O O O O O O O O Si Si O O Si O O Si O O O O Hf O O O O O O O O O O O Hf Hf Hf O Hf O O O O O Hf Hf O O Hf O Hf O O O Hf O O O O Hf Hf O O Hf O O O O Hf Hf O O Hf Hf O O Hf O O Hf O O O Hf Hf O O O Hf O Hf O Hf O O O O Ba Ba Ba O O Ba Ga Ba O Ga O O Ba O", "tags": "11101010110010101110000110000110000010011010110111100110111000100001110011112122211211121222111221212222121122212221211121121112211112211221222211111111111111111", "positions_angstrom": [[5.59, 9.945, 13.592], [10.484, 0.67, 10.133], [2.489, 8.452, 11.559], [9.895, 1.526, 5.997], [7.962, 5.163, 11.975], [2.95, 8.216, 5.274], [6.562, 0.689, 14.022], [3.954, 6.67, 8.699], [10.325, 3.791, 11.595], [0.206, 0.125, 11.714], [7.539, 0.433, 5.228], [5.524, 9.154, 5.2], [3.368, 7.962, 12.791], [8.316, 4.594, 7.64], [6.705, 9.056, 10.73], [4.426, 3.384, 8.522], [5.12, 3.15, 12.812], [7.255, 4.497, 8.828], [1.727, 2.468, 10.226], [0.412, 2.685, 6.54], [1.203, 8.597, 7.186], [1.874, 0.763, 8.164], [1.94, 2.366, 6.123], [7.132, 5.945, 9.57], [8.072, 6.339, 10.815], [10.326, 4.081, 5.975], [7.068, 9.426, 5.67], [8.041, 10.284, 8.269], [0.317, 2.795, 8.168], [5.658, 8.412, 9.698], [1.151, 2.789, 11.688], [9.375, 7.399, 7.22], [2.1, 6.208, 6.769], [9.219, 7.242, 5.602], [4.06, 9.236, 5.929], [2.875, 1.327, 6.974], [0.639, 1.52, 12.538], [3.12, 4.274, 8.194], [8.546, 5.795, 5.277], [8.654, 3.706, 11.465], [5.923, 9.693, 11.981], [1.636, 7.568, 5.996], [7.565, 7.773, 11.35], [5.764, 4.244, 8.169], [7.991, 3.544, 9.963], [4.079, 3.701, 11.655], [8.265, 1.59, 6.105], [4.244, 8.23, 8.966], [0.527, 6.838, 10.181], [4.436, 3.078, 10.162], [7.625, 10.053, 9.824], [0.289, 7.352, 5.07], [3.415, 0.221, 5.93], [9.618, 6.157, 10.463], [4.128, 10.384, 14.052], [9.588, 9.929, 7.934], [1.363, 7.194, 11.499], [2.528, 3.361, 12.353], [9.502, 9.99, 12.487], [7.849, 1.303, 7.684], [10.303, 8.498, 7.983], [2.657, 5.803, 8.243], [1.396, 5.89, 9.243], [7.112, 9.356, 7.302], [8.732, 4.411, 6.096], [4.313, 8.902, 7.48], [8.168, 8.371, 5.068], [0.896, 1.607, 9.145], [8.165, 2.523, 12.401], [0.11, 8.237, 9.52], [4.19, 2.051, 7.62], [7.878, 3.098, 5.604], [4.124, 9.888, 18.628], [4.168, 6.525, 15.359], [2.152, 8.958, 18.637], [6.117, 8.598, 14.399], [0.739, 4.386, 23.931], [0.943, 0.854, 20.182], [4.24, 4.386, 23.931], [0.74, 9.635, 23.931], [9.492, 1.977, 21.922], [9.382, 6.242, 18.083], [4.203, 5.934, 20.316], [7.74, 9.634, 23.93], [7.976, 10.126, 18.61], [3.966, 5.359, 16.889], [6.268, 7.902, 16.319], [4.241, 9.635, 23.931], [5.952, 6.911, 19.791], [5.991, 9.952, 22.111], [5.988, 1.979, 21.922], [9.491, 9.952, 22.11], [7.734, 5.905, 20.297], [9.67, 4.065, 16.478], [2.571, 7.156, 19.706], [2.489, 8.484, 23.502], [4.237, 7.194, 23.869], [4.682, 9.064, 16.879], [9.491, 3.235, 23.504], [2.551, 3.964, 16.027], [4.241, 5.82, 22.401], [7.742, 4.385, 23.932], [7.743, 7.193, 23.872], [4.242, 1.945, 23.878], [9.331, 7.242, 19.713], [2.49, 4.704, 22.113], [5.369, 3.999, 16.461], [5.924, 0.532, 18.287], [9.491, 4.699, 22.109], [5.991, 3.234, 23.504], [9.491, 8.484, 23.502], [7.641, 9.19, 16.798], [0.74, 7.193, 23.875], [4.242, 0.573, 22.406], [2.484, 7.23, 21.917], [4.328, 3.168, 19.312], [0.741, 1.944, 23.877], [1.277, 3.181, 18.704], [0.722, 0.06, 18.414], [0.93, 3.106, 16.785], [2.492, 1.982, 21.923], [4.438, 8.357, 19.8], [7.325, 4.12, 16.612], [2.49, 3.236, 23.506], [2.601, 6.174, 18.034], [4.243, 0.742, 20.298], [2.703, 2.176, 19.785], [5.992, 4.702, 22.113], [5.991, 7.228, 21.919], [5.971, 2.023, 19.656], [7.149, 3.203, 18.449], [0.71, 6.402, 20.257], [0.359, 6.761, 15.262], [7.742, 0.57, 22.404], [0.74, 5.822, 22.401], [7.644, 0.861, 20.253], [7.634, 6.082, 15.917], [7.74, 1.943, 23.873], [0.742, 0.572, 22.405], [7.419, 8.349, 19.508], [7.743, 5.819, 22.402], [9.494, 7.227, 21.919], [5.99, 8.485, 23.501], [2.492, 9.956, 22.114], [1.6, 9.773, 11.816], [3.133, 8.692, 10.067], [0.922, 1.178, 16.361], [4.32, 1.746, 15.828], [9.37, 3.281, 19.714], [2.614, 8.689, 15.262], [9.861, 9.09, 18.987], [4.038, 5.281, 11.672], [9.07, 0.452, 14.767], [6.682, 2.434, 13.43], [5.653, 6.332, 13.144], [9.399, 0.908, 17.993], [9.593, 6.08, 16.288], [5.622, 6.5, 17.805], [2.793, 0.924, 18.151], [1.946, 5.663, 13.62], [7.375, 2.953, 15.067]]}, "structure_after_r2SCAN": {"cell_angstrom": [10.5, 10.5, 29.0], "elements": "Si O Si O O O O O O Si O O O O Si Si O Si O Si O O O O Si O Si Si O O Si O O Si Si Si O O O Si O Si O O O Si Si Si Si O O O O O O O O O O O Si Si O O Si O O Si O O O O Hf O O O O O O O O O O O Hf Hf Hf O Hf O O O O O Hf Hf O O Hf O Hf O O O Hf O O O O Hf Hf O O Hf O O O O Hf Hf O O Hf Hf O O Hf O O Hf O O O Hf Hf O O O Hf O Hf O Hf O O O O Ba Ba Ba O O Ba Ga Ba O Ga O O Ba O", "tags": "11101010110010101110000110000110000010011010110111100110111000100001110011112122211211121222111221212222121122212221211121121112211112211221222211111111111111111", "positions_angstrom": [[5.546, 10.253, 13.44], [10.468, 0.756, 10.119], [2.514, 8.567, 11.495], [9.895, 1.526, 5.997], [7.974, 5.184, 11.965], [2.95, 8.216, 5.274], [6.546, 0.962, 13.897], [3.954, 6.67, 8.699], [10.379, 3.876, 11.503], [0.234, 0.22, 11.683], [7.539, 0.433, 5.228], [5.524, 9.154, 5.2], [3.412, 8.133, 12.724], [8.316, 4.594, 7.64], [6.693, 9.101, 10.712], [4.426, 3.384, 8.522], [5.127, 3.308, 12.791], [7.249, 4.534, 8.819], [1.788, 2.493, 10.2], [0.412, 2.685, 6.54], [1.203, 8.597, 7.186], [1.874, 0.763, 8.164], [1.94, 2.366, 6.123], [7.154, 5.985, 9.555], [8.056, 6.387, 10.83], [10.326, 4.081, 5.975], [7.068, 9.426, 5.67], [8.041, 10.284, 8.269], [0.317, 2.795, 8.168], [5.665, 8.424, 9.685], [1.208, 2.89, 11.642], [9.375, 7.399, 7.22], [2.1, 6.208, 6.769], [9.219, 7.242, 5.602], [4.06, 9.236, 5.929], [2.875, 1.327, 6.974], [0.696, 1.625, 12.504], [3.12, 4.274, 8.194], [8.546, 5.795, 5.277], [8.716, 3.771, 11.399], [5.914, 9.882, 11.869], [1.636, 7.568, 5.996], [7.521, 7.813, 11.372], [5.764, 4.244, 8.169], [7.99, 3.582, 9.939], [4.11, 3.859, 11.613], [8.265, 1.59, 6.105], [4.256, 8.23, 8.955], [0.534, 6.878, 10.182], [4.456, 3.139, 10.164], [7.648, 10.059, 9.814], [0.289, 7.352, 5.07], [3.415, 0.221, 5.93], [9.614, 6.233, 10.5], [4.075, 10.729, 13.808], [9.588, 9.929, 7.934], [1.404, 7.295, 11.453], [2.558, 3.524, 12.307], [9.544, 10.085, 12.464], [7.849, 1.303, 7.684], [10.303, 8.498, 7.983], [2.657, 5.803, 8.243], [1.389, 5.909, 9.244], [7.112, 9.356, 7.302], [8.732, 4.411, 6.096], [4.313, 8.902, 7.48], [8.168, 8.371, 5.068], [0.922, 1.636, 9.142], [8.274, 2.554, 12.319], [0.11, 8.269, 9.516], [4.19, 2.051, 7.62], [7.878, 3.098, 5.604], [4.162, 10.75, 18.308], [3.959, 6.927, 15.245], [2.175, 9.785, 18.265], [6.049, 8.921, 14.279], [0.75, 5.376, 23.61], [1.006, 1.72, 19.88], [4.252, 5.377, 23.61], [0.751, 10.626, 23.61], [9.503, 2.967, 21.601], [9.418, 7.137, 17.763], [4.21, 6.832, 20.007], [7.752, 10.624, 23.61], [7.987, 11.047, 18.278], [4.001, 5.861, 16.839], [6.396, 8.61, 16.206], [4.253, 10.625, 23.61], [5.956, 7.801, 19.502], [6.002, 10.942, 21.79], [6.0, 2.969, 21.601], [9.503, 10.942, 21.79], [7.757, 6.834, 19.988], [9.659, 4.771, 16.21], [2.579, 8.026, 19.367], [2.501, 9.475, 23.181], [4.248, 8.185, 23.548], [4.789, 9.766, 16.681], [9.503, 4.225, 23.183], [2.53, 4.5, 15.882], [4.252, 6.81, 22.08], [7.754, 5.376, 23.611], [7.754, 8.184, 23.551], [4.253, 2.935, 23.557], [9.336, 8.141, 19.381], [2.502, 5.694, 21.792], [5.422, 4.688, 15.896], [5.94, 1.405, 17.956], [9.503, 5.689, 21.788], [6.002, 4.225, 23.184], [9.503, 9.474, 23.182], [7.726, 10.016, 16.488], [0.752, 8.183, 23.554], [4.253, 1.563, 22.085], [2.496, 8.221, 21.597], [4.28, 4.086, 18.74], [0.753, 2.934, 23.556], [1.212, 3.99, 18.405], [0.751, 0.882, 18.12], [0.854, 3.716, 16.518], [2.504, 2.972, 21.602], [4.436, 9.256, 19.514], [7.35, 4.714, 16.224], [2.502, 4.227, 23.185], [2.623, 6.965, 17.758], [4.271, 1.708, 19.968], [2.699, 3.058, 19.441], [6.003, 5.693, 21.792], [6.003, 8.218, 21.598], [5.953, 2.912, 19.311], [7.131, 4.082, 18.128], [0.708, 7.321, 19.937], [0.399, 7.363, 14.984], [7.753, 1.56, 22.083], [0.752, 6.812, 22.081], [7.624, 1.804, 19.914], [7.658, 6.712, 15.634], [7.752, 2.934, 23.552], [0.754, 1.562, 22.084], [7.379, 9.235, 19.085], [7.754, 6.809, 22.081], [9.505, 8.218, 21.599], [6.002, 9.475, 23.18], [2.503, 10.946, 21.793], [1.629, 9.889, 11.729], [3.13, 8.76, 9.992], [0.944, 1.784, 16.092], [4.186, 2.335, 15.324], [9.345, 4.301, 19.403], [2.559, 9.068, 15.196], [9.844, 9.993, 18.698], [4.115, 5.434, 11.614], [9.144, 0.866, 14.576], [6.76, 2.675, 13.301], [5.636, 6.526, 13.278], [9.432, 1.829, 17.705], [9.589, 6.754, 15.996], [5.653, 7.166, 17.573], [2.805, 1.766, 17.855], [2.006, 5.945, 13.591], [7.502, 3.339, 14.847]]}, "run_times": ["melt and quench of 2 cells with the learned potential PET-MAD, 64 runs (161 atoms): 2,061 to 5,702 s each on 4 vCPUs (AMD EPYC, Intel Xeon).", "r²SCAN relaxation, 128 runs (161 atoms): 118 to 1,322 s each on 16 vCPUs (AMD EPYC, Intel Xeon).", "HSE06 single point, 4 runs (161 atoms): 533 to 965 s each on 16 vCPUs (AMD EPYC, Intel Xeon)."]}